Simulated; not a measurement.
{"series": "The resistance of the (112)[1-10] symmetric tilt boundary in C11b conductors", "what_changes": "the conductor, and with it any crystal structure and the boundary's lowest form, such as which element lies on its plane", "about": "These values are gathered from the members' own records, and the series may have further members that aren't given here. A pair of members is compared in the methods that have both. The methods disagree on it if two put it in opposite orders, each by more than any stated margin, and it's otherwise too close to tell if one is within that margin. Signs are counted likewise. A percentage is null where the mean size is within the margin. Agreement between methods doesn't show that they're right.", "quantities": [{"quantity": "the specific resistance at 300 K, in fΩ m²", "methods_and_checks": [{"for": ["MoSi2 (C11b)"], "about": "Landauer transmission from plane-wave DFT, in r²SCAN, PBEsol and LAK (the meta-GGA of Lebeda, Aschebrock and Kümmel), across one flat, ordered boundary that r²SCAN relaxed from potentials' proposals. The resistance leaves out the perfect crystals' ballistic one. We found no usable measurement of the resistance of a boundary or fault in such a compound. On elemental metals' clean boundaries this method missed its lab check, as in earlier studies, since real polycrystals resisted up to several times as much."}, {"for": ["WSi2 (C11b)"], "about": "Landauer transmission from plane-wave DFT, in r²SCAN, PBEsol, LAK (the meta-GGA of Lebeda, Aschebrock and Kümmel) and PBEsol+SOC (with spin–orbit coupling), across one flat, ordered boundary that r²SCAN relaxed from potentials' proposals. The resistance leaves out the perfect crystals' ballistic one. We found no usable measurement of the resistance of a boundary or fault in such a compound. On elemental metals' clean boundaries this method missed its lab check, as in earlier studies, since real polycrystals resisted up to several times as much."}], "members": [{"member": "MoSi2 (C11b)", "note": "In r²SCAN, PBEsol and LAK: a crystal has few channels. In the transmission's longer slab r²SCAN leaves a force of 0.12 eV/Å on a relaxed atom.", "r²SCAN": 14.8, "PBEsol": 13.6, "LAK": 16.3}, {"member": "WSi2 (C11b)", "note": "In r²SCAN, PBEsol, LAK and PBEsol+SOC: a crystal has few channels. In the transmission's longer slab r²SCAN leaves a force of 0.16 eV/Å on a relaxed atom.", "r²SCAN": 10.6, "PBEsol": 10.1, "LAK": 10.8, "PBEsol+SOC": 10.2}], "agreement": {"margin": 0.02, "all methods": {"on_each_member's_sign": {"agree": 2, "disagree": 0}, "on_each_pair's_order": {"agree": 1, "disagree": 0}}, "PBEsol against r²SCAN": {"on_each_member's_sign": {"agree": 2, "disagree": 0}, "on_each_pair's_order": {"agree": 1, "disagree": 0}, "mean_difference": -0.85, "mean_absolute_difference_as_percent_of_the_mean_size": 6.7, "mean_absolute_difference_in_changes_between_members_as_percent_of_their_mean_size": 16.7}, "LAK against r²SCAN": {"on_each_member's_sign": {"agree": 2, "disagree": 0}, "on_each_pair's_order": {"agree": 1, "disagree": 0}, "mean_difference": 0.85, "mean_absolute_difference_as_percent_of_the_mean_size": 6.7, "mean_absolute_difference_in_changes_between_members_as_percent_of_their_mean_size": 31.0}}}]}